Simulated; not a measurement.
{"formula": "YZrNi2P2", "space_group": "P6_3/mmc", "property": "electric field gradients and quadrupole couplings", "method": {"name": "r²SCAN", "program": "our DFT code", "known_error": "In our tests on 74 crystals, 83 quadrupole couplings of various elements lay typically 10% from the measured ones, and within 25% four times in five, though small ones can be far off."}, "notes": ["The gradients are for atoms at rest. Vzz is the tensor's principal value of largest size. A coupling is the size of eQVzz/h, for the isotope's tabulated quadrupole moment Q (Stone, IAEA, INDC(NDS)-0833, 2021).", "The gradient at Ni is less sure than the known error says. In our repeats of gradients over 0.3 × 10²¹ V/m² that passed our other checks, our DFT code's and VASP's sizes differed by over a quarter at 17 of 48 sites of Ni and 12 of 44 of Ir, against 4% of all others."], "caution": "Some of these results are doubtful; see the notes after them.", "values": {"sites": {"Y": {"Vzz_1e21_V_per_m2": -0.04, "asymmetry": 0.0}, "Zr": {"Vzz_1e21_V_per_m2": 3.26, "asymmetry": 0.0, "isotope": "91Zr", "quadrupole_coupling_size_MHz": 13.9, "highest_NQR_line_MHz": 4.16}, "Ni": {"Vzz_1e21_V_per_m2": 1.98, "asymmetry": 0.0, "Vzz_axis": "along c", "isotope": "61Ni", "quadrupole_coupling_size_MHz": 7.77, "highest_NQR_line_MHz": 3.89}, "P": {"Vzz_1e21_V_per_m2": -0.79, "asymmetry": 0.0}}}, "structure": {"cell": {"a": 3.832, "c": 14.857}, "sites": [["Y", "2a", 0, 0, 0], ["Zr", "2b", 0, 0, 0.25], ["Ni", "4f", "1/3", "2/3", 0.1451], ["P", "4f", "1/3", "2/3", 0.6265]], "relaxed_in": "r²SCAN", "starting_structure": "a calculated one, made by putting other elements into a structure from the Materials Project or the Crystallography Open Database and relaxing it with the learned potential PET-OMat"}, "ground_state": {"method": "r²SCAN", "program": "our DFT code", "energy_above_hull_meV_per_atom": 0, "magnetic_order": "none"}, "notes_on_the_results": {"notes": ["By Löwdin's projections, Ni's d orbitals hold 8.88 electrons, and dxy + dx²−y² − (dxz + dyz)/2 − dz² is −0.08, with z along the axis of Vzz. These counts move charge from anions to cations, so they compare only between sites with like neighbours, and to about 0.03 electron. A positive imbalance makes Vzz more positive, but uneven p orbitals, which aren't counted, often outweigh it.", "At Y, Zr and P, a coarser mesh of k-points may change the gradient by up to a quarter, or by 0.04 × 10²¹ V/m² where it is small."]}, "run_times": {"this_property": ["Our DFT code, r²SCAN single point with electric field gradients (12 atoms, 1,445 k-points): 11 s on 16 vCPUs (AMD EPYC).", "Our DFT code, r²SCAN single point with electric field gradients (12 atoms, 676 k-points): 24 s on 4 vCPUs (AMD EPYC).", "Our DFT code, r²SCAN single point (12 atoms, 676 k-points): 26 s on 4 vCPUs (AMD EPYC).", "Together these used 6.3 vCPU-minutes."]}}